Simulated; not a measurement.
{"material": "amorphous Sb₉Ga₇Se₅₈.₈Te₂₅.₂", "family": "chalcogenide glasses", "design": {"Ge": 0, "As": 0, "Sb": 9, "Si": 0, "Ga": 7, "chalcogens": {"Se": 70, "Te": 30}}, "nominal_atomic_percent": {"Sb": 9, "Ga": 7, "Se": 58.8, "Te": 25.2}, "method": "One small cell of this glass, which a learned potential quenched from the melt. r²SCAN-D3 in the DFT code relaxed the atoms without spin, in a cell whose volume the potential had set, and HSE06 was run on the result. A gap lies between a cell's highest filled and lowest empty levels at Γ. The gap without tail states leaves about four orbitals per hundred atoms out of each band. The formation energy is from the elements' crystals, with no correction. The quench is many orders of magnitude faster than any real melt's, and the glass has no hydrogen or pores, so a deposited film may be denser or lighter. This composition may crystallise or unmix when it is really melted. In tests r²SCAN-D3 lowered the potential's resting cells by 20 to 75 meV/atom, so the potential's structures are approximate. No glass with Sb and without Ge was compared with measurements. In such selenides this potential has given Sb four Se at 2.72 Å, where measured Ge–Ga–Sb–Se glasses have three at 2.58 Å, so this network may be its artefact.", "check_against_measurements": "None of these values has been checked against measurements.", "atoms_in_the_cell": {"Ga": 6, "Sb": 6, "Se": 46, "Te": 20}, "shows_crystalline_order": false, "formation_energy_ev_per_atom": -0.086, "relaxation": {"converged": true, "steps": 51, "energy_change_ev": -4.816, "largest_force_left_ev_per_angstrom": 0.04}, "structure_from_the_learned_potential": {"cubic_cell_side_angstrom": 13.496, "positions_angstrom": {"Ga": [[8.271, 8.658, 11.95], [5.829, 2.237, 0.725], [6.351, 12.771, 1.771], [7.156, 13.326, 11.207], [12.647, 3.534, 13.029], [8.296, 11.126, 9.242]], "Sb": [[11.514, 6.913, 11.999], [6.865, 5.046, 3.353], [7.328, 12.938, 5.401], [8.698, 8.27, 4.111], [10.98, 11.751, 5.432], [10.758, 10.986, 11.953]], "Se": [[2.37, 7.979, 0.875], [9.21, 6.778, 13.145], [3.166, 0.412, 8.105], [1.88, 1.444, 4.554], [11.454, 12.584, 0.461], [12.968, 12.369, 3.709], [12.295, 9.123, 13.078], [8.162, 11.96, 3.149], [10.509, 0.786, 5.985], [5.079, 1.089, 2.674], [10.321, 2.871, 13.35], [5.977, 8.117, 11.423], [1.376, 12.648, 5.024], [13.123, 0.085, 12.632], [2.126, 7.087, 6.905], [6.418, 7.62, 5.614], [0.421, 8.146, 9.528], [3.195, 4.605, 13.391], [4.785, 12.298, 5.243], [9.319, 5.861, 3.452], [2.707, 10.367, 11.826], [7.703, 2.879, 4.64], [12.272, 11.569, 7.727], [3.554, 5.673, 5.702], [7.016, 4.299, 0.876], [7.548, 0.53, 0.006], [9.42, 13.081, 10.224], [12.472, 4.901, 4.587], [12.88, 3.61, 10.588], [6.15, 2.878, 6.419], [9.536, 9.112, 9.895], [7.443, 6.544, 7.392], [12.502, 2.973, 3.21], [10.567, 9.6, 2.584], [6.145, 1.813, 10.231], [0.558, 1.813, 0.477], [12.821, 5.754, 0.416], [10.163, 7.924, 6.422], [10.354, 4.586, 7.782], [12.32, 8.603, 5.773], [8.623, 10.568, 13.316], [4.829, 11.073, 1.009], [4.032, 2.519, 12.61], [8.222, 10.911, 6.805], [6.954, 8.054, 1.82], [6.183, 11.341, 10.358]], "Te": [[3.039, 6.563, 3.185], [2.425, 2.509, 6.834], [6.297, 5.616, 11.126], [10.346, 3.687, 10.201], [1.195, 9.84, 2.097], [12.759, 4.127, 7.022], [5.138, 5.493, 8.638], [7.645, 1.734, 8.194], [0.976, 10.644, 9.942], [12.554, 8.159, 3.192], [4.436, 10.46, 6.98], [2.399, 4.041, 2.267], [2.035, 6.891, 11.084], [5.246, 9.457, 2.985], [2.113, 9.477, 5.841], [3.454, 12.853, 12.076], [10.168, 2.38, 2.35], [12.327, 0.623, 7.816], [1.656, 0.471, 10.176], [2.508, 4.605, 9.578]]}}, "structure_relaxed_by_dft": {"cubic_cell_side_angstrom": 13.496, "positions_angstrom": {"Ga": [[8.47, 8.601, 11.828], [5.764, 2.051, 0.875], [6.266, 12.496, 1.675], [7.259, 0.039, 11.186], [12.178, 3.483, 13.145], [8.374, 11.326, 9.335]], "Sb": [[11.846, 6.851, 11.76], [6.549, 5.178, 3.442], [7.105, 12.846, 5.632], [8.952, 8.149, 3.965], [11.627, 11.233, 4.748], [10.951, 10.94, 11.833]], "Se": [[2.622, 7.336, 0.319], [9.416, 6.552, 12.623], [1.817, 0.336, 8.328], [2.88, 1.14, 5.026], [10.631, 13.443, 2.138], [13.304, 12.94, 3.7], [12.572, 9.126, 12.787], [7.875, 11.832, 3.385], [9.942, 1.442, 5.868], [4.655, 0.622, 2.38], [9.887, 3.313, 0.367], [6.293, 8.194, 10.956], [1.736, 12.615, 5.076], [11.578, 0.203, 0.061], [2.107, 6.784, 6.593], [6.733, 7.448, 6.319], [0.321, 8.768, 9.066], [2.383, 3.779, 13.446], [4.739, 11.78, 6.105], [9.075, 5.542, 4.035], [2.331, 10.719, 11.594], [6.794, 2.612, 4.553], [11.801, 11.788, 7.285], [3.341, 5.137, 5.392], [6.551, 4.273, 1.037], [7.483, 0.461, 0.087], [9.507, 13.281, 10.169], [12.609, 4.853, 4.793], [12.239, 3.444, 10.681], [6.364, 3.145, 6.774], [9.904, 9.452, 9.916], [8.683, 7.503, 7.575], [12.661, 3.162, 3.212], [10.777, 8.808, 2.09], [6.44, 2.097, 10.222], [0.038, 1.563, 0.299], [13.043, 5.632, 0.233], [10.621, 8.045, 6.281], [10.426, 5.076, 7.855], [13.35, 9.297, 5.075], [8.861, 10.471, 13.31], [5.192, 10.61, 0.626], [4.247, 2.529, 12.411], [8.259, 10.867, 6.931], [7.028, 7.668, 1.929], [6.252, 11.499, 10.405]], "Te": [[2.971, 6.383, 2.956], [2.351, 2.646, 7.137], [6.55, 5.585, 10.766], [9.821, 3.605, 9.775], [1.722, 9.355, 1.355], [12.927, 4.047, 7.218], [4.587, 5.425, 8.907], [8.025, 1.592, 8.098], [0.609, 11.266, 9.873], [12.986, 7.889, 2.948], [5.56, 9.664, 7.33], [2.437, 3.679, 2.471], [2.104, 7.871, 10.661], [5.19, 9.217, 2.746], [3.184, 8.955, 5.888], [3.328, 0.04, 12.194], [10.062, 2.526, 2.742], [12.102, 0.887, 7.086], [1.197, 0.969, 10.733], [2.115, 5.047, 10.134]]}}, "run_times": ["a learned potential's quench at 0.5 K/ps in LAMMPS, 4 melts to a run, 4 runs (400 to 401 atoms): 4,164 to 7,686 s each on 4 vCPUs (AMD EPYC, Intel Xeon).", "a learned potential's quench of 6 small cells in LAMMPS (78 atoms): 258 s on 4 vCPUs (AMD EPYC).", "r²SCAN-D3 relaxation, 6 runs (78 to 82 atoms): 207 to 572 s each on 16 vCPUs (AMD EPYC, Intel Xeon).", "r²SCAN-D3 single point, 6 runs (78 to 82 atoms): 8 to 27 s each on 16 vCPUs (AMD EPYC, Intel Xeon).", "HSE06 single point, 6 runs (78 to 82 atoms): 32 to 102 s each on 16 vCPUs (AMD EPYC, Intel Xeon)."]}